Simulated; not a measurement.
{"formula": "Rb2Li3GaO4", "space_group": "Ibam", "property": "electric field gradients and quadrupole couplings", "method": {"name": "r²SCAN", "program": "dft", "known_error": "In our tests on 74 crystals, 83 quadrupole couplings of various elements lay typically 10% from the measured ones, and within 25% four times in five, though small ones can be far off."}, "notes": ["The gradients are for atoms at rest. Vzz is the tensor's principal value of largest size. A coupling is the size of eQVzz/h, for the isotope's tabulated quadrupole moment Q (Stone, IAEA, INDC(NDS)-0833, 2021). A site's number counts its element's sites in the structure's order.", "The remaining notes are on the crystal's structure and ground state.", "The gap in r²SCAN is typically 20 to 30% too narrow, by our tests."], "caution": "Some of these results are doubtful; see the notes after them.", "values": {"sites": {"Rb": {"Vzz_1e21_V_per_m2": -1.87, "asymmetry": 0.48, "isotope": "87Rb", "quadrupole_coupling_size_MHz": 6.04, "highest_NQR_line_MHz": 3.14}, "Li1": {"Vzz_1e21_V_per_m2": 0.045, "asymmetry": 0.93, "isotope": "7Li", "quadrupole_coupling_size_MHz": 0.044, "highest_NQR_line_MHz": 0.025}, "Li2": {"Vzz_1e21_V_per_m2": 0.142, "asymmetry": 0.49, "isotope": "7Li", "quadrupole_coupling_size_MHz": 0.137, "highest_NQR_line_MHz": 0.071}, "Ga": {"Vzz_1e21_V_per_m2": 5.99, "asymmetry": 0.01, "Vzz_axis": "along c", "isotope": "69Ga", "quadrupole_coupling_size_MHz": 24.8, "highest_NQR_line_MHz": 12.4}, "O": {"Vzz_1e21_V_per_m2": 5.94, "asymmetry": 0.13, "isotope": "17O", "quadrupole_coupling_size_MHz": 3.68, "highest_NQR_line_MHz": 1.1}}}, "structure": {"cell": {"a": 4.891, "b": 9.716, "c": 11.381}, "sites": [["Rb", "8j", 0.2327, 0.1295, 0], ["Li", "4a", 0, 0, 0.25], ["Li", "8g", 0, 0.2399, 0.25], ["Ga", "4b", 0.5, 0, 0.25], ["O", "16k", 0.2348, 0.3811, 0.17]], "relaxed_in": "r²SCAN", "starting_structure": "a calculated one from the Materials Project"}, "ground_state": {"method": "r²SCAN", "program": "dft", "energy_above_hull_meV_per_atom": 0, "magnetic_order": "none"}, "notes_on_the_results": {"notes": ["By Löwdin's projections, Ga's p orbital along the axis of Vzz holds 0.52 electrons, and the two across it 0.51 each on average. These counts move charge from anions to cations, so they compare only between sites with like neighbours, and to about 0.03 electron. In our tests an imbalance of under 0.2 electron followed the gradient poorly.", "Where the asymmetry is near 1, Vzz's sign and axis say little."]}, "run_times": {"this_property": ["r²SCAN single point with electric field gradients (20 atoms, 144 k-points): 9 s on 4 vCPUs (AMD EPYC).", "r²SCAN single point (20 atoms, 144 k-points): 14 s on 4 vCPUs (AMD EPYC).", "Together these used 92 vCPU-seconds."]}}